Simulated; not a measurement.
{"formula": "Zr2NbCu", "space_group": "P4/mmm", "property": "plasma frequency and Fermi velocity", "method": {"name": "r²SCAN", "program": "The DFT code and BoltzTraP2 26.3.1", "known_error": "In our tests on 28 metals, its plasma frequencies missed the measured ones by 13% in the median and were mostly too high, most of all in the magnets Fe and FeSn, at 1.7 and 2.6 times the measured."}, "notes": ["BoltzTraP2 interpolated the bands from 252 irreducible k-points. The sums over the Fermi surface are at 300 K, without spin–orbit coupling. The plasma frequency is Drude's, unscreened. All electrons are taken to have one mean free path λ, which isn't calculated. Correlations that make electrons heavier are left out."], "structure": {"cell": {"a": 3.399, "c": 6.493}, "sites": [["Zr", "2g", 0, 0, 0.2554], ["Nb", "1c", 0.5, 0.5, 0], ["Cu", "1d", 0.5, 0.5, 0.5]], "relaxed_in": "r²SCAN", "starting_structure": "a calculated one from the Alexandria database"}, "values": {"plasma_frequency_eV": 5.07, "rms_fermi_velocity_1e5_m_per_s": 4.3, "resistivity_times_mean_free_path_1e-16_ohm_m2": 8.64, "lowest_plasma_frequency_eV": 4.44, "highest_plasma_frequency_eV": 5.36, "resistivity_times_mean_free_path_along_best_axis_1e-16_ohm_m2": 7.59, "resistivity_times_mean_free_path_along_worst_axis_1e-16_ohm_m2": 11.9}, "ground_state": {"method": "r²SCAN", "program": "dft", "energy_above_hull_meV_per_atom": 90, "magnetic_order": "none"}, "notes_on_the_results": {"notes": ["The plasma frequency is 5.36 eV in the ab plane and 4.44 along c, with a root mean square of 5.07. On their own k-mesh, these sums have 1.00 states per eV and atom at the Fermi level.", "The resistivity times λ is 7.59 × 10⁻¹⁶ Ω m² in the ab plane and 11.9 along c, with a harmonic mean of 8.64."]}, "run_times": {"this_property": ["r²SCAN single point with band energies, 3 runs (4 atoms, 576 k-points): from 13 s (bands at 105 k-points) to 31 s (bands at 320 k-points) on 4 vCPUs (Intel Xeon), summing to 62 s.", "BoltzTraP2, band interpolation and Boltzmann transport, 2 runs (4 atoms, 5 bands): 4 s (105 irreducible k-points) and 5 s (252 irreducible k-points) on 4 vCPUs (AMD EPYC).", "Together these used 4.7 vCPU-minutes."]}}